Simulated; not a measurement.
{"formula": "AcBiCr2O6", "space_group": "R3", "property": "effective masses", "method": {"name": "r²SCAN+U without spin–orbit coupling or phonons, as the bare bands' conductivity masses, averaged over each edge's carriers at 300 K", "program": "The DFT code and BoltzTraP2 26.3.1"}, "notes": ["A carrier's mass is the harmonic mean over directions.", "The distance to the next band is the least at one k-point, among the states within 0.1 eV of the edge.", "A density-of-states mass is that of one band with both spins which would hold as many carriers.", "Spin–orbit coupling on its heavy atoms can change the masses markedly.", "The moments are held in their order, which a real crystal may have lost at 300 K. Another order, even of nearly the same energy, can halve or double a heavy mass.", "These masses can depend strongly on the U, and with the same U two codes differed by a quarter in one of our tests. Real carriers in such a crystal may hop as small polarons, which are left out.", "Coordinates of k are in the reciprocal axes of the conventional cell.", "The remaining notes are on the crystal's structure and ground state.", "In our tests on oxides, the gap in r²SCAN with a U missed measured ones by 0.5 eV on average, and was about as often too wide as too narrow.", "With spin–orbit coupling a gap in r²SCAN+U is usually too narrow, so it needn't be nearer the real one than the gap without.", "r²SCAN+U can choose the wrong magnetic order, or give one to a crystal that really has none."], "caution": "Some of these results are doubtful; see the notes after them.", "structure": {"cell": {"a": 5.567, "c": 13.589}, "sites": [["Bi", "3a", 0, 0, 0], ["Cr", "3a", 0, 0, 0.2254], ["Cr", "3a", 0, 0, 0.7209], ["Ac", "3a", 0, 0, 0.4768], ["O", "9b", 0.1068, 0.3328, 0.3053], ["O", "9b", 0.1315, 0.7811, 0.7969]], "relaxed_in": "r²SCAN+U (U = 1 eV on Cr)", "starting_structure": "a calculated one from the Alexandria database"}, "values": {"electron_mass_mₑ": 0.49, "electron_masses_by_direction_mₑ": {"in the ab plane": 0.7, "along c": 0.3}, "electron_density_of_states_mass_mₑ": 0.33, "effective_density_of_conduction_states_at_300_K_per_cm3": 4.7e+18, "conduction_bottom_at": "zone-boundary point k = (0, 0, 1.5)", "distance_to_the_next_conduction_band_of_its_spin_eV": 0.97, "distance_to_the_conduction_bottom_of_the_other_spin_eV": 0.2, "hole_mass_mₑ": 3.9, "hole_masses_by_direction_mₑ": {"in the ab plane": 3.5, "along c": 5.0}, "hole_density_of_states_mass_mₑ": 10, "effective_density_of_valence_states_at_300_K_per_cm3": 8.5e+20, "valence_top_at": "near k = (0.65, −0.52, 0.25)", "distance_to_the_next_valence_band_of_its_spin_eV": 0.04, "distance_to_the_valence_top_of_the_other_spin_eV": 0.02}, "ground_state": {"method": "r²SCAN+U", "program": "dft", "energy_above_hull_meV_per_atom": 12, "magnetic_order": "ferrimagnetic"}, "notes_on_the_results": {"notes": ["The remaining notes are on the crystal's structure and ground state.", "Its opposed Cr moments are equal, as in an antiferromagnet, and it counts as ferrimagnetic only because no symmetry relates their sites."], "on_the_method": {"known_error": "We have no test on magnets or on bands as narrow as its holes', whose masses depend strongly on the functional and the U, and whose real carriers often hop as small polarons."}}, "run_times": {"this_property": ["r²SCAN+U single point with band energies, 5 runs (10 atoms, 7×7×7 k-mesh, spin-polarised): from 26 s (bands at 74 k-points) to 63 s (bands at 292 k-points) on 16 vCPUs, summing to 4.1 min.", "r²SCAN+U single point with band energies (10 atoms, 7×7×7 k-mesh, bands at 1 k-point, spin-polarised): 89 s on 4 vCPUs (Intel Xeon).", "BoltzTraP2, band interpolation and Boltzmann transport (10 atoms, 10 bands, 586 irreducible k-points): 11 s on 4 vCPUs (AMD EPYC).", "Together these used 73 vCPU-minutes."]}}